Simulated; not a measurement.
{"formula": "CaZn3F8", "space_group": "Cm", "property": "relaxed structure and formation energy", "method": {"name": "r²SCAN", "program": "dft", "known_error": "On oxides and halides in our tests, it missed measured formation enthalpies by 0.07 eV per atom and volumes by 1% on average. Its competing phases and elements may have used any of our builds. Put on one zero, their energies agreed within 0.13 meV per atom in nine of ten, but about one magnetic run in fifty ended in another state."}, "notes": ["A learned potential took the relaxation's first steps, and DFT finished it. No distortion of lower symmetry was looked for, except any that an order of spins or orbitals brings, so the crystal may be unstable against one.", "The hull is built from a list of measured and predicted phases of these elements, in the same method. Most of those were relaxed by a learned potential and then loosely by DFT, which in a few left the potential's cell as it was.", "A label such as Zn1 counts that element's sites, in the structure's order.", "The formation energy is relative to fcc Ca, hcp Zn and F₂ molecules.", "Our list of phases has no other structure of this formula, so none was compared.", "The gap of a halide in r²SCAN is typically 25 to 35% too narrow, by our tests."], "structure": {"cell": {"a": 12.441, "b": 3.9, "c": 6.498, "beta": 95.26}, "sites": [["Ca", "2a", 0, 0, 0], ["Zn", "2a", 0.1715, 0, 0.5673], ["Zn", "2a", 0.282, 0, 0.1366], ["Zn", "2a", 0.4728, 0, 0.5203], ["F", "2a", 0.1365, 0, 0.2487], ["F", "2a", 0.1794, 0, 0.8729], ["F", "2a", 0.3141, 0, 0.462], ["F", "2a", 0.4589, 0, 0.2098], ["F", "2a", 0.4603, 0, 0.8263], ["F", "2a", 0.6403, 0, 0.5563], ["F", "2a", 0.819, 0, 0.0864], ["F", "2a", 0.9989, 0, 0.5697]], "relaxed_in": "r²SCAN", "before_relaxation": {"source": "a calculated one from the Alexandria database", "space_group": "Cm", "cell": {"a": 12.709, "b": 3.953, "c": 6.58, "beta": 94.32}, "sites": [["Ca", "2a", 0, 0, 0], ["Zn", "2a", 0.1687, 0, 0.5639], ["Zn", "2a", 0.2806, 0, 0.1314], ["Zn", "2a", 0.4689, 0, 0.52], ["F", "2a", 0.1354, 0, 0.2444], ["F", "2a", 0.1775, 0, 0.8699], ["F", "2a", 0.3113, 0, 0.4576], ["F", "2a", 0.4582, 0, 0.2092], ["F", "2a", 0.4593, 0, 0.828], ["F", "2a", 0.6366, 0, 0.5532], ["F", "2a", 0.8196, 0, 0.0798], ["F", "2a", 0.9962, 0, 0.5703]]}}, "values": {"formation_energy_eV_per_atom": -2.947, "energy_above_hull_meV_per_atom": 58, "cohesive_energy_eV_per_atom": 4.07, "band_gap_eV": 4.64, "gap_is_direct": false, "least_direct_gap_eV": 5.36, "density_g_per_cm3": 4.11, "volume_Å3_per_atom": 13.08, "magnetic_order": "none", "dimensions_of_bonding": 3, "is_polar": true, "nearest_neighbours_Å": {"Zn–F": 1.96, "Ca–F": 2.23}, "neighbours": {"Ca": "8 F (7 at 2.23 to 2.46 and 1 at 2.79 Å)", "Zn1 and Zn3": "6 F at 1.96 to 2.15 Å [ZnF₆ octahedron, angles 76 to 113°]", "Zn2": "6 F at 2.01 to 2.21 Å", "F1": "2 Zn at 2.01 and 2.08 Å and 1 Ca at 2.23 Å", "F2 and F7": "2 Zn at 1.98 to 2.04 Å (144 to 146° apart) and 1 Ca at 2.37 to 2.45 Å", "F3 and F6": "3 Zn at 1.96 to 2.12 Å", "F4": "2 Zn at 2.01 and 2.21 Å (102° apart) and 2 Ca at 2.46 Å", "F5": "1 Zn at 2.01 Å and 2 Ca at 2.28 Å", "F8": "3 Zn (2 at 2.00 and 1 at 2.15 Å) and 1 Ca at 2.79 Å"}, "shortest_distances_of_other_pairs_Å": {"Zn–Zn": 3.14, "Ca–Zn": 3.52, "Ca–Ca": 3.9}, "lowest_mixture_of_other_formulas": [{"formula": "ZnF2", "space_group": "P4_2/mnm", "share_of_atoms": 0.75, "formation_energy_eV_per_atom": -2.591, "structure_is_from": "the Materials Project"}, {"formula": "CaF2", "space_group": "Fm-3m", "share_of_atoms": 0.25, "formation_energy_eV_per_atom": -4.245, "structure_is_from": "the Materials Project"}], "energy_above_that_mixture_meV_per_atom": 58}, "notes_on_the_results": {"notes": ["Through its 8 F, Ca shares edges with 2 Ca and 6 Zn, and corners with 3 Zn. Through its 6 F, Zn1 shares edges with 1 Ca and 3 Zn, and corners with 1 Ca and 4 Zn (Zn–F–Zn 144 to 157°). Through its 6 F, Zn2 shares edges with 3 Ca and 2 Zn, and corners with 3 Zn (Zn–F–Zn 144 to 146°). Through its 6 F, Zn3 shares edges with 2 Ca and 3 Zn, and corners with 2 Ca and 3 Zn (Zn–F–Zn 149 to 155°).", "No moments survive from a start with parallel spins.", "The band gap is indirect, from the zone-boundary point k = (0.5, 0.5, −0.5) to Γ. The least direct gap lies at Γ. Here k is in the reciprocal axes of the conventional cell."]}, "run_times": {"relaxation_and_ground_state": ["The learned potential PET-MAD, first guess at the structure, which DFT may not use (12 atoms): 17 s on 4 vCPUs (AMD EPYC).", "r²SCAN single point, 2 runs (12 atoms): 18 s (60 k-points, spin-polarised) and 27 s (270 k-points) on 4 vCPUs (AMD EPYC).", "r²SCAN relaxation (12 atoms, 60 k-points, 5 steps): 16 s on 4 vCPUs (AMD EPYC).", "r²SCAN single point with band energies (12 atoms, 60 k-points, bands at 113 k-points): 9 s on 16 vCPUs (AMD EPYC).", "r²SCAN single point with band energies (12 atoms, 60 k-points, bands at 20 k-points): 16 s on 4 vCPUs (AMD EPYC).", "Together these used 8.7 vCPU-minutes."]}}